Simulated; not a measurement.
{"formula": "NH4V(NH3)O(PO4)", "space_group": "P2_1", "property": "electronic permittivity and Born charges", "method": {"name": "HSE06 perturbation theory, with the ions held, on the structure from r²SCAN+U+rVV10 (U = 1 eV on V), in its magnetic order", "program": "dft", "known_error": "In our tests of HSE06 on 15 magnetic insulators, beside four in which it gave no value or didn't finish, the electronic permittivity was typically 6% from the measured one, and no crystal's mean error was much over 10%, except in two compounds of Eu, whose values were 20 and 51% too high, but no tested crystal was molecular or hydrogen-bonded or was made of layers or chains."}, "notes": ["The indices and the reflectance, at normal incidence, hold well below the gap and above the vibrations, and the polarisability is by Clausius and Mossotti's relation. A single permittivity is a mean over directions, and the single index and the reflectance follow from the mean electronic permittivity. The principal indices are listed lowest first, and the birefringence is their spread.", "Tensors have x along a and y in the plane of a and b, and a Born tensor is that of the atom at its site's listed position, with a row for each direction of the field. An element's sites are numbered in the structure's order.", "The structure's stability wasn't tested in HSE06.", "The remaining notes are on the crystal's structure and ground state.", "r²SCAN+U+rVV10 can choose the wrong magnetic order, or give one to a crystal that really has none.", "A U can give moments to a compound with one d electron that really has none, as it does the metal SrVO₃, and VO₂, whose ions really pair."], "caution": "The crystal's structure or ground state is in some doubt; see the notes after the results.", "structure": {"cell": {"a": 6.727, "b": 4.869, "c": 8.317, "beta": 90.2}, "sites": [["V", "2a", 0.1472, 0, 0.3364], ["P", "2a", 0.1293, 0.9547, 0.7242], ["O", "2a", 0.0323, 0.2818, 0.1894], ["O", "2a", 0.0782, 0.2606, 0.7258], ["O", "2a", 0.1215, 0.8321, 0.5499], ["O", "2a", 0.3283, 0.8575, 0.245], ["O", "2a", 0.3334, 0.9151, 0.7991], ["N", "2a", 0.3351, 0.3103, 0.4396], ["N", "2a", 0.3333, 0.4347, 0.9837], ["H", "2a", 0.2052, 0.4074, 0.0502], ["H", "2a", 0.2607, 0.4808, 0.4775], ["H", "2a", 0.3243, 0.6134, 0.9163], ["H", "2a", 0.3479, 0.2727, 0.9058], ["H", "2a", 0.437, 0.3674, 0.3546], ["H", "2a", 0.4135, 0.2435, 0.537], ["H", "2a", 0.4523, 0.4432, 0.0611]], "relaxed_in": "r²SCAN+U+rVV10 (U = 1 eV on V)", "starting_structure": "a calculated one from the Materials Project"}, "values": {"electronic_permittivity": 2.74, "refractive_index": 1.66, "principal_refractive_indices": [1.62, 1.67, 1.676], "birefringence": 0.056, "reflectance_below_the_gap": 0.061, "electronic_polarisability_Å3_per_formula_unit": 11.9, "electronic_permittivity_tensor": [[2.78, 0, -0.03], [0, 2.81, 0], [-0.03, 0, 2.63]], "born_charges_e": [{"site": "V", "mean": 3.17, "tensor": [[3.26, -0.13, -0.19], [0.02, 3.43, 0.01], [-0.25, 0, 2.81]]}, {"site": "P", "mean": 3.6, "tensor": [[3.59, -0.26, 0.05], [0.35, 3.97, -0.14], [0.57, 0.12, 3.25]]}, {"site": "O1", "mean": -1.76, "tensor": [[-1.77, 0.58, 0.22], [0.81, -1.96, 0.17], [0.22, 0.2, -1.54]]}, {"site": "O2", "mean": -1.77, "tensor": [[-1.6, 0.9, -0.2], [0.87, -2.71, 0.17], [-0.3, 0.14, -1.0]]}, {"site": "O3", "mean": -1.78, "tensor": [[-1.14, -0.14, 0.31], [-0.19, -1.55, 0], [0.09, -0.01, -2.65]]}, {"site": "O4", "mean": -1.29, "tensor": [[-1.7, 0.54, 0.58], [0.49, -1.05, -0.26], [0.61, -0.31, -1.11]]}, {"site": "O5", "mean": -1.88, "tensor": [[-2.38, 0.2, -0.49], [0.06, -1.58, 0.11], [-0.66, 0.15, -1.68]]}, {"site": "N1", "mean": -0.79, "tensor": [[-0.93, -0.27, -0.02], [-0.22, -0.94, -0.18], [0, -0.14, -0.52]]}, {"site": "N2", "mean": -0.81, "tensor": [[-0.72, -0.02, 0], [-0.08, -0.79, 0.13], [0.11, 0.14, -0.91]]}, {"site": "H1", "mean": 0.58, "tensor": [[0.64, 0.15, -0.39], [0.2, 0.31, -0.13], [-0.52, -0.16, 0.78]]}, {"site": "H2", "mean": 0.36, "tensor": [[0.34, -0.12, -0.05], [-0.21, 0.51, 0.06], [-0.08, 0.08, 0.22]]}, {"site": "H3", "mean": 0.6, "tensor": [[0.28, -0.14, 0.07], [0, 0.87, -0.42], [0.05, -0.52, 0.64]]}, {"site": "H4", "mean": 0.53, "tensor": [[0.38, 0.1, 0.06], [0.03, 0.67, 0.27], [0.02, 0.33, 0.54]]}, {"site": "H5", "mean": 0.4, "tensor": [[0.6, 0.03, -0.26], [0.06, 0.26, -0.1], [-0.15, 0, 0.35]]}, {"site": "H6", "mean": 0.29, "tensor": [[0.37, 0.01, 0.03], [0.04, 0.29, 0.02], [-0.03, -0.07, 0.22]]}, {"site": "H7", "mean": 0.55, "tensor": [[0.77, -0.04, 0.28], [-0.02, 0.28, -0.01], [0.32, 0.01, 0.59]]}]}, "ground_state": {"method": "r²SCAN+U+rVV10", "program": "dft", "energy_above_hull_meV_per_atom": 0, "magnetic_order": "ferromagnetic", "kind_of_order_is_decided_in_this_method": false}, "notes_on_the_results": {"notes": ["The remaining notes are on the crystal's structure and ground state.", "The magnetic order is undecided, since the lowest states are too close to rank with confidence."]}, "run_times": {"this_property": ["HSE06 single point (32 atoms, 18 k-points, spin-polarised): 3.5 min on 16 vCPUs (Intel Xeon).", "HSE06 DFPT permittivity and Born charges with their ground state (32 atoms, 18 k-points, further k-points of its own for the field's response, spin-polarised): 4.7 min on 32 vCPUs (Intel Xeon).", "Together these used 3.4 vCPU-hours."]}}